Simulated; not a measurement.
{"formula": "Lu3Ru2Hg", "space_group": "P4/mmm", "property": "plasma frequency and Fermi velocity", "method": {"name": "r²SCAN", "program": "The DFT code and BoltzTraP2 26.3.1", "known_error": "In our tests on 28 metals, its plasma frequencies missed the measured ones by 13% in the median and were mostly too high, most of all in the magnets Fe and FeSn, at 1.7 and 2.6 times the measured."}, "notes": ["BoltzTraP2 interpolated the bands from 385 irreducible k-points. The sums over the Fermi surface are at 300 K, without spin–orbit coupling. The plasma frequency is Drude's, unscreened. All electrons are taken to have one mean free path λ, which isn't calculated. Correlations that make electrons heavier are left out."], "values": {"plasma_frequency_eV": 5.49, "rms_fermi_velocity_1e5_m_per_s": 6.28, "resistivity_times_mean_free_path_1e-16_ohm_m2": 11.0, "lowest_plasma_frequency_eV": 5.4, "highest_plasma_frequency_eV": 5.66, "resistivity_times_mean_free_path_along_best_axis_1e-16_ohm_m2": 10.9, "resistivity_times_mean_free_path_along_worst_axis_1e-16_ohm_m2": 11.0}, "structure": {"cell": {"a": 3.361, "c": 10.638}, "sites": [["Lu", "1a", 0, 0, 0], ["Lu", "2g", 0, 0, 0.3041], ["Ru", "2h", 0.5, 0.5, 0.159], ["Hg", "1d", 0.5, 0.5, 0.5]], "relaxed_in": "r²SCAN", "starting_structure": "a calculated one from the Open Quantum Materials Database"}, "ground_state": {"method": "r²SCAN", "program": "dft", "energy_above_hull_meV_per_atom": 0, "magnetic_order": "none"}, "notes_on_the_results": {"notes": ["The plasma frequency is 5.40 eV in the ab plane and 5.66 along c, with a root mean square of 5.49. On their own k-mesh, these sums have 0.59 states per eV and atom at the Fermi level.", "The resistivity times λ is 11.0 × 10⁻¹⁶ Ω m² in the ab plane and 10.9 along c, with a harmonic mean of 11.0."]}, "run_times": {"this_property": ["r²SCAN single point with band energies, 2 runs (6 atoms, 384 k-points): 12 s (bands at 72 k-points) and 15 s (bands at 180 k-points) on 4 vCPUs (Intel Xeon).", "r²SCAN single point with band energies, 3 runs (6 atoms, 384 k-points): from 7 s (bands at 385 k-points) to 12 s (bands at 320 k-points) on 16 vCPUs, summing to 27 s.", "BoltzTraP2, band interpolation and Boltzmann transport, 3 runs (6 atoms, 4 bands): from 7 s (180 irreducible k-points) to 10 s (385 irreducible k-points) on 4 vCPUs (AMD EPYC), summing to 25 s.", "Together these used 11 vCPU-minutes."]}}